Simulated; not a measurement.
{"formula": "K2Pt(CN)4I2", "space_group": "P2_1/c", "property": "effective masses", "method": {"name": "r²SCAN without spin–orbit coupling or phonons, as the bare bands' conductivity masses, averaged over each edge's carriers at 300 K", "program": "The DFT code and BoltzTraP2 26.3.1", "known_error": "In our tests against HSE06 with spin–orbit coupling, r²SCAN's mean masses were 8% off for the electrons of 12 semiconductors and 13% off for the holes of nine, which were mostly too light."}, "notes": ["A carrier's mass is the harmonic mean over directions.", "The distance to the next band is the least at one k-point, among the states within 0.1 eV of the edge.", "Spin–orbit coupling on its heavy atoms can change the masses markedly.", "Values are capped at 50 mₑ. A heavier mass is only rough, and the interpolation's noise can make it far too light.", "Coordinates of k are in the reciprocal axes of the conventional cell.", "The remaining notes are on the crystal's structure and ground state.", "In our tests on compounds of Rh, Ir, Pd, Pt or Au with oxygen or a halogen, the gap in r²SCAN was typically 30 to 50% narrower than HSE06's, which may itself be too wide."], "values": {"electron_mass_mₑ": 1.1, "electron_masses_by_direction_mₑ": {"along b": 0.43, "at 7° from c": 4.1, "at 7° from the normal to the bc plane": 12}, "electron_density_of_states_mass_mₑ": 2.2, "effective_density_of_conduction_states_at_300_K_per_cm3": 8.1e+19, "conduction_bottom_at": "Γ", "distance_to_the_next_conduction_band_eV": 0.06, "hole_mass_mₑ": 1.9, "hole_masses_by_direction_mₑ": {"along c": 0.82, "along b": 3.1, "normal to the bc plane": "over 50"}, "hole_density_of_states_mass_mₑ": 4.1, "effective_density_of_valence_states_at_300_K_per_cm3": 2e+20, "valence_top_at": "zone-boundary point k = (0.5, 0, 0)", "distance_to_the_next_valence_band_eV": 0.06}, "structure": {"cell": {"a": 7.28, "b": 9.238, "c": 8.955, "beta": 107.71}, "sites": [["K", "4e", 0.47, 0.2118, 0.617], ["Pt", "2a", 0, 0, 0], ["C", "4e", 0.1996, 0.0419, 0.2049], ["C", "4e", 0.2012, 0.0403, 0.8943], ["N", "4e", 0.3218, 0.0668, 0.3197], ["N", "4e", 0.3225, 0.0674, 0.8398], ["I", "4e", 0.1042, 0.7176, 0.0304]], "relaxed_in": "r²SCAN", "starting_structure": "a measured one from the Crystallography Open Database"}, "ground_state": {"method": "r²SCAN", "program": "dft", "energy_above_hull_meV_per_atom": 295, "magnetic_order": "none"}, "notes_on_the_results": {"notes": ["The valence band comes within 0.02 eV of its top at Γ too.", "Holes, whose edge lies at the zone-boundary point k = (0.5, 0, 0): 0.82 mₑ along c, 3.12 along b and 510 normal to the bc plane, with a harmonic mean of 1.95. Their band comes within 0.02 eV of that edge at Γ, where the gap counts as direct. Their density-of-states mass, with all bands and valleys, is 4.06 mₑ. At the edge's own wavevector, the next band lies 0.27 eV lower. Among the states within 0.1 eV of the edge, that vertical distance falls to about 0.06 eV."]}, "run_times": {"this_property": ["r²SCAN single point with band energies, 6 runs (26 atoms, 20 k-points): from 28 s (bands at 218 k-points) to 81 s (bands at 252 k-points) on 16 vCPUs (Intel Xeon), summing to 5.5 min.", "BoltzTraP2, band interpolation and Boltzmann transport (26 atoms, 4 bands, 724 irreducible k-points): 13 s on 4 vCPUs (AMD EPYC).", "Together these used 89 vCPU-minutes."]}}